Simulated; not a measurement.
{"formula": "Mn2V3Te8", "space_group": "C2/m", "property": "orbital make-up of the electronic states", "method": {"name": "r²SCAN+rVV10, with Löwdin's projections of the states", "program": "our DFT code", "known_error": "In our tests on 61 crystals, our DFT code and VASP agreed within 0.05 eV on a centre and 1 point on a share nine times in ten, but another choice of orbitals often changes a share by 10 to 60% of itself, and typically moves a centre by 0.1 eV, or by 0.3 for an early metal's d and 0.7 for a metal's p."}, "notes": ["Our DFT code projects the states on free atoms' orbitals, made orthogonal by Löwdin's method, and our own script averages over energy, so counts and shares are approximate.", "A shell's centre is the mean energy of the middle 80% of its filled states, over all its element's atoms, and its marks are the means around their 10% and 90% points. Its count includes its share of the bonds, so a formally empty shell has one too.", "Energies are from the Fermi level, and states are counted down to −12 eV, or −17 for V 3d, Te 5s and Te 5p. A shell may have gaps between its marks, so its centre is a mean and needn't be a level. Weight in a distant band can pull a mark far out, and the centre too.", "Densities of states are of both spins, and are converged to about 5%, except beside narrow peaks and in dips. Those at the Fermi level are averaged over about 0.1 eV, so beside a steep edge they take in its tail.", "The rest of the states lies in shells that aren't named, such as most elements' outer s, or in no orbital, as between the atoms. Most metals' empty p shells aren't projected on, so their neighbours' counts and shares take in part of that weight.", "These states are calculated without spin–orbit coupling, which would split Te 5p.", "The remaining notes are on the crystal's structure and ground state.", "r²SCAN+rVV10 can give a metal moments that are too large, or that the real one lacks, and can choose the wrong order."], "values": {"filled_shells": {"Mn 3d": {"electrons_per_atom": 5.5, "centre_eV": -3.46, "lower_mark_eV": -4.5, "upper_mark_eV": -1.7}, "V 3d": {"electrons_per_atom": 3.8, "centre_eV": -1.54, "lower_mark_eV": -4.0, "upper_mark_eV": -0.3}, "Te 5s": {"electrons_per_atom": 1.8, "centre_eV": -11.19, "lower_mark_eV": -12.1, "upper_mark_eV": -8.5}, "Te 5p": {"electrons_per_atom": 4.5, "centre_eV": -2.8, "lower_mark_eV": -4.8, "upper_mark_eV": -0.9}}, "states_at_the_fermi_level_per_eV_per_atom": 0.46, "mean_states_per_eV_per_atom_in_ranges_from_the_fermi_level": {"−1.5 to 0 eV": 0.76, "−0.3 to 0 eV": 0.58, "0 to 0.3 eV": 0.52, "0 to 1.5 eV": 0.44}, "shares_at_the_fermi_level_percent": {"V 3d": 49, "Te 5p": 41, "Mn 3d": 5, "Te 5s": 1, "the rest": 4}, "states_at_the_fermi_level_per_eV_per_atom_of_its_element": {"Mn 3d": 0.15, "V 3d": 0.97, "Te 5s": 0.011, "Te 5p": 0.31}}, "structure": {"cell": {"a": 13.767, "b": 7.684, "c": 6.716, "beta": 108.46}, "sites": [["Mn", "4i", 0.2541, 0, 0.4872], ["V", "2a", 0, 0, 0], ["V", "4h", 0, 0.2291, 0.5], ["Te", "4i", 0.131, 0, 0.7593], ["Te", "4i", 0.3874, 0, 0.2624], ["Te", "8j", 0.1241, 0.2475, 0.2505]], "relaxed_in": "r²SCAN+rVV10", "starting_structure": "a calculated one from the Alexandria database"}, "ground_state": {"method": "r²SCAN+rVV10", "program": "our DFT code", "energy_above_hull_meV_per_atom": 102, "magnetic_order": "ferromagnetic"}, "notes_on_the_results": {"notes": ["Within 1.5 eV of the Fermi level the density of states, per eV and atom and averaged over about 0.1 eV, is highest (1.01) at the lower end of that range. Within 1.5 eV of the Fermi level it is lowest (0.29) at +1.10 eV.", "The remaining notes are on the crystal's structure and ground state.", "The search of magnetic orders also led to another form, with space group Cm and 25.95 Å³ per atom, which is 8 meV per atom lower, and which the energy above the hull doesn't count."]}, "run_times": {"this_property": ["Our DFT code, r²SCAN+rVV10 single point with density of states (13 atoms, 6×6×6 k-mesh, 1,100-point k-mesh for the density of states, spin-polarised): 9.2 min on 16 vCPUs (AMD EPYC)."]}}